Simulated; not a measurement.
{"material": "amorphous SiO₂/largely crystalline HfO₂ with an oxide layer of 75% Sn and 25% Ge", "family": "dipole layers between amorphous silica and largely crystalline hafnia", "design": {"dopant": "Sn", "codopant": "Ge", "share": 25}, "added_cations_1e14_per_cm2": {"Ge": 1.81, "Sn": 5.44}, "method": "Learned potentials made this structure. NEP89 quenched the two films, and PET-MAD relaxed them, and then, with every mass set to 25 u, melted the middle of the stack at 5000 K, held it at 3200 K for 4.5 ps, cooled it to 1400 K in 9 ps and then to 100 K, and relaxed it. r²SCAN at 500 eV (PAW, Γ point, dipole correction) then relaxed it for up to 12 steps, towards 0.12 eV/Å. Atoms tagged 0 stayed where the potentials put them, and those tagged 2 moved as one body. The undoped stacks' and crystalline oxides' values were calculated beforehand in the DFT code, with the same PAW files. A threshold shift is the vacuum step of a blank, which is the same stack with a layer of HfO₂, less this stack's.", "check_against_measurements": "This method missed its check: for six elements, differences between mean shifts were 0.32 V off, where 0.25 was allowed and predicting no change gives 0.44. That supports a large change's direction, and not its size. The other quantities are unchecked. No measured shift was compared for Ge. No measured shift was compared for Sn.", "limits": "There is no silicon channel, gate metal or fixed charge, and the layer was put at the interface by hand. The potentials have no explicit long-range electrostatics. PET-MAD's energies favour large dipoles more than r²SCAN's do, so it probably exaggerates differences between layers. The slab's free faces can set its gap. The melt's height is fixed by an assumed volume for each oxide, which the added thickness mostly repeats.", "note": "This is one small glass. Its step scatters from glass to glass by 0.6 to 1.2 V, depending on the layer, so only the mean of many is a prediction. A state's shares are as the DFT code divides it among the atoms, and another division would give other shares.", "zero_of_the_shifts": "The blank only adds HfO₂ to HfO₂, which should shift nothing, yet its vacuum step lies 0.26 ± 0.05 V from that of the stack with no layer, for an unknown cause. So the zero of these shifts is unsure by about that much, and those from the blank were mostly more negative than the measured ones.", "threshold_shift_of_all_cells_V": {"mean": 0.03, "standard_error": 0.074, "cells": 123, "mean_from_the_stack_with_no_layer": 0.295}, "r2SCAN": {"vacuum_step_hafnia_less_silica_eV": -1.998, "slab_gap_eV": 3.348, "highest_filled_state_shares": {"Si": 0.0, "O": 0.95, "Hf": 0.05, "Ge": 0.0, "Sn": 0.0}, "lowest_empty_state_shares": {"Si": 0.03, "O": 0.59, "Hf": 0.05, "Ge": 0.03, "Sn": 0.3}, "threshold_shift_V": 0.525, "largest_force_left_eV_per_angstrom": 0.082, "dopants": {"Ge": {"effective_coordination_number": 4.07, "oxygen_bond_angstrom": 1.787, "share_of_its_oxygens_on_Si": 0.0, "share_of_its_oxygens_on_Hf": 0.62}, "Sn": {"effective_coordination_number": 4.54, "oxygen_bond_angstrom": 1.983, "share_of_its_oxygens_on_Si": 0.5, "share_of_its_oxygens_on_Hf": 0.38}}, "Si_O_Si_bridges": 41, "oxygens_on_one_Si": 14, "O_O_bonds": 0}, "structure_from_the_learned_potentials": {"cell_angstrom": [10.5, 10.5, 29.0], "elements": "Si Si O O O O O Si O O Si O O O Si O O O Si O O Si Si O O O O Si O O O O Si O Si O Si O Si O O O O O Si O Si Si Si O O Si Si O O O O O O Si O O O O O Si O Si Si O Si O O O O Hf O Hf Hf Hf O O O O O O Hf Hf Hf O O O Hf Hf Hf O O O O O Hf O O O O Hf Hf O O Hf O Hf O O O Hf Hf O O O Hf Hf O O Hf O Hf Hf O Hf O Hf O O O O O O O O O O O O Ge O Sn O Sn Ge O Sn O O O O O Sn O O Sn Sn O O O O O O", "tags": "000111010100000011001001000110110001111011011111100000000101101100010110222122122112112112122112112122221111222212121212121111222122111111112222111111111111111111111111", "positions_angstrom": [[7.484, 8.54, 6.044], [7.099, 0.85, 6.033], [1.597, 6.34, 5.702], [0.309, 4.093, 15.641], [10.052, 4.538, 9.606], [8.571, 0.493, 11.275], [4.735, 9.194, 8.711], [6.529, 9.218, 11.99], [6.748, 2.186, 5.166], [10.039, 8.818, 11.292], [2.865, 2.581, 6.169], [6.34, 3.605, 7.277], [8.898, 7.745, 6.091], [1.711, 3.65, 5.732], [1.023, 4.974, 6.343], [5.766, 0.5, 6.932], [3.371, 6.338, 11.403], [5.112, 4.001, 15.565], [5.43, 6.338, 5.808], [4.28, 2.982, 5.529], [6.127, 2.537, 10.926], [6.027, 9.98, 8.183], [9.657, 0.68, 7.863], [10.056, 2.745, 11.36], [5.428, 6.012, 7.423], [2.886, 7.628, 7.659], [1.308, 4.886, 7.945], [0.303, 8.76, 12.734], [1.141, 6.465, 10.264], [9.919, 5.189, 6.152], [6.5, 0.472, 9.356], [5.566, 4.721, 12.128], [6.574, 5.019, 8.059], [10.076, 2.051, 8.657], [5.82, 3.424, 5.736], [1.711, 2.804, 9.966], [5.539, 1.094, 10.512], [7.895, 4.131, 14.284], [2.22, 7.375, 11.023], [6.456, 7.503, 5.378], [4.007, 1.324, 9.959], [4.605, 6.862, 14.576], [7.07, 8.876, 7.592], [1.667, 7.954, 12.434], [5.54, 4.025, 10.673], [6.492, 4.851, 9.647], [7.568, 10.287, 14.757], [0.93, 5.248, 16.52], [8.887, 9.627, 10.471], [3.097, 2.569, 7.768], [2.08, 8.963, 5.572], [1.762, 10.338, 6.403], [2.645, 7.499, 6.054], [8.332, 1.097, 7.052], [2.472, 10.2, 7.847], [7.482, 9.965, 5.232], [10.321, 6.966, 8.102], [2.608, 8.628, 10.064], [4.007, 6.961, 5.364], [0.46, 5.754, 9.027], [0.288, 2.206, 14.013], [2.395, 1.121, 5.648], [9.38, 9.986, 8.964], [4.099, 3.893, 9.916], [0.201, 0.15, 6.732], [9.241, 6.435, 6.981], [7.943, 5.784, 7.672], [0.091, 3.013, 9.873], [3.154, 8.936, 8.58], [7.506, 8.811, 10.721], [3.202, 2.642, 9.381], [5.884, 4.93, 5.08], [5.495, 4.191, 21.904], [5.498, 7.692, 21.897], [8.023, 0.698, 22.098], [7.72, 5.758, 18.458], [8.02, 7.696, 22.095], [4.239, 0.691, 23.481], [5.315, 0.705, 19.736], [9.488, 4.194, 23.493], [2.769, 7.688, 22.088], [6.773, 0.653, 18.324], [9.35, 6.161, 19.708], [0.248, 0.704, 21.9], [7.806, 2.765, 16.457], [1.111, 4.644, 18.089], [4.24, 4.189, 23.486], [1.556, 0.872, 15.018], [0.086, 7.827, 19.756], [5.529, 2.443, 23.861], [1.338, 5.938, 20.269], [0.244, 4.192, 21.91], [9.489, 7.695, 23.482], [2.729, 5.959, 18.731], [5.126, 4.092, 19.86], [3.089, 2.437, 23.916], [9.292, 0.802, 18.222], [6.617, 2.374, 20.263], [0.28, 9.446, 23.844], [4.12, 9.375, 19.554], [1.657, 9.442, 22.377], [0.247, 7.69, 21.899], [2.773, 0.694, 22.09], [3.09, 9.439, 23.902], [6.63, 5.903, 20.198], [8.057, 9.549, 18.552], [5.431, 7.641, 19.729], [3.724, 4.195, 18.314], [8.339, 5.95, 23.914], [9.492, 0.695, 23.484], [5.5, 0.702, 21.902], [1.653, 2.442, 22.39], [8.542, 1.066, 14.257], [5.528, 9.442, 23.848], [6.58, 9.44, 20.232], [6.905, 5.944, 22.386], [7.953, 2.405, 18.632], [8.02, 4.195, 22.107], [1.806, 7.815, 18.472], [3.09, 5.944, 23.912], [2.687, 2.407, 18.323], [6.907, 9.446, 22.385], [1.344, 2.597, 19.96], [9.992, 8.124, 13.959], [0.101, 0.722, 19.784], [2.053, 2.121, 16.461], [4.238, 7.689, 23.476], [1.652, 5.939, 22.389], [8.342, 9.445, 23.913], [10.405, 4.276, 19.778], [0.279, 5.946, 23.86], [6.905, 2.445, 22.392], [10.447, 6.502, 16.393], [0.767, 9.893, 15.946], [4.103, 5.971, 20.204], [9.358, 2.482, 20.121], [1.386, 9.435, 20.292], [4.066, 2.326, 20.035], [3.434, 9.276, 16.94], [9.67, 8.393, 17.953], [8.341, 2.444, 23.92], [5.528, 5.943, 23.853], [0.281, 2.441, 23.863], [2.769, 4.19, 22.104], [6.847, 4.13, 15.703], [1.776, 0.477, 18.518], [9.307, 2.993, 15.084], [6.512, 4.058, 18.414], [4.455, 0.243, 16.134], [2.63, 9.412, 18.536], [3.397, 0.51, 14.53], [4.578, 5.832, 16.214], [2.506, 5.736, 16.412], [4.347, 1.26, 17.84], [6.884, 5.743, 16.471], [5.635, 0.057, 11.738], [8.258, 9.425, 15.977], [10.034, 8.386, 15.945], [5.542, 7.993, 12.065], [7.32, 9.411, 13.414], [4.776, 6.384, 12.717], [9.803, 1.237, 12.546], [7.018, 7.737, 18.4], [9.331, 9.503, 20.13], [4.495, 6.85, 17.917], [9.033, 4.166, 18.258], [6.216, 0.392, 15.375], [0.669, 10.346, 13.078]]}, "structure_after_r2SCAN": {"cell_angstrom": [10.5, 10.5, 29.0], "elements": "Si Si O O O O O Si O O Si O O O Si O O O Si O O Si Si O O O O Si O O O O Si O Si O Si O Si O O O O O Si O Si Si Si O O Si Si O O O O O O Si O O O O O Si O Si Si O Si O O O O Hf O Hf Hf Hf O O O O O O Hf Hf Hf O O O Hf Hf Hf O O O O O Hf O O O O Hf Hf O O Hf O Hf O O O Hf Hf O O O Hf Hf O O Hf O Hf Hf O Hf O Hf O O O O O O O O O O O O Ge O Sn O Sn Ge O Sn O O O O O Sn O O Sn Sn O O O O O O", "tags": "000111010100000011001001000110110001111011011111100000000101101100010110222122122112112112122112112122221111222212121212121111222122111111112222111111111111111111111111", "positions_angstrom": [[7.484, 8.54, 6.044], [7.099, 0.85, 6.033], [1.597, 6.34, 5.702], [0.291, 4.455, 15.464], [10.05, 4.56, 9.591], [8.614, 0.566, 11.238], [4.735, 9.194, 8.711], [6.58, 9.27, 12.018], [6.748, 2.186, 5.166], [10.078, 8.893, 11.298], [2.865, 2.581, 6.169], [6.34, 3.605, 7.277], [8.898, 7.745, 6.091], [1.711, 3.65, 5.732], [1.023, 4.974, 6.343], [5.766, 0.5, 6.932], [3.441, 6.44, 11.347], [5.173, 4.182, 15.498], [5.43, 6.338, 5.808], [4.28, 2.982, 5.529], [6.114, 2.534, 10.926], [6.027, 9.98, 8.183], [9.657, 0.68, 7.863], [10.064, 2.822, 11.348], [5.428, 6.012, 7.423], [2.886, 7.628, 7.659], [1.308, 4.886, 7.945], [0.36, 8.864, 12.723], [1.164, 6.468, 10.268], [9.919, 5.189, 6.152], [6.498, 0.474, 9.356], [5.536, 4.717, 12.128], [6.574, 5.019, 8.059], [10.076, 2.051, 8.657], [5.82, 3.424, 5.736], [1.709, 2.805, 9.963], [5.525, 1.095, 10.504], [7.944, 4.442, 14.142], [2.228, 7.415, 11.01], [6.456, 7.503, 5.378], [3.995, 1.325, 9.959], [4.458, 6.876, 14.536], [7.07, 8.876, 7.592], [1.69, 8.008, 12.425], [5.534, 4.024, 10.669], [6.492, 4.847, 9.648], [7.58, 10.564, 14.689], [0.887, 5.538, 16.444], [8.914, 9.676, 10.471], [3.097, 2.569, 7.768], [2.08, 8.963, 5.572], [1.762, 10.338, 6.403], [2.645, 7.499, 6.054], [8.332, 1.097, 7.052], [2.472, 10.2, 7.847], [7.482, 9.965, 5.232], [10.321, 6.966, 8.102], [2.578, 8.675, 10.057], [4.007, 6.961, 5.364], [0.471, 5.768, 9.025], [0.321, 2.387, 13.954], [2.395, 1.121, 5.648], [9.392, 9.985, 8.955], [4.095, 3.894, 9.911], [0.201, 0.15, 6.732], [9.241, 6.435, 6.981], [7.943, 5.784, 7.672], [0.096, 3.039, 9.846], [3.154, 8.936, 8.58], [7.542, 8.863, 10.745], [3.202, 2.644, 9.374], [5.884, 4.93, 5.08], [5.416, 4.607, 21.786], [5.418, 8.108, 21.779], [7.943, 1.114, 21.98], [7.715, 6.167, 18.334], [7.94, 8.112, 21.977], [4.159, 1.107, 23.363], [5.257, 1.142, 19.614], [9.409, 4.61, 23.375], [2.689, 8.104, 21.97], [6.724, 1.056, 18.205], [9.301, 6.546, 19.626], [0.168, 1.12, 21.782], [7.87, 3.113, 16.341], [1.146, 4.856, 17.987], [4.16, 4.606, 23.368], [1.592, 1.111, 14.968], [0.044, 8.224, 19.656], [5.449, 2.86, 23.743], [1.282, 6.341, 20.122], [0.165, 4.608, 21.792], [9.409, 8.111, 23.364], [2.672, 6.386, 18.596], [5.106, 4.522, 19.731], [3.01, 2.853, 23.798], [9.266, 1.196, 18.113], [6.557, 2.782, 20.141], [0.201, 9.862, 23.726], [4.072, 9.798, 19.431], [1.577, 9.858, 22.259], [0.167, 8.106, 21.781], [2.693, 1.111, 21.972], [3.01, 9.856, 23.784], [6.568, 6.314, 20.063], [8.011, 9.951, 18.445], [5.383, 8.05, 19.582], [3.784, 4.648, 18.07], [8.259, 6.366, 23.796], [9.412, 1.112, 23.366], [5.42, 1.118, 21.784], [1.573, 2.858, 22.272], [8.538, 1.339, 14.161], [5.449, 9.859, 23.73], [6.517, 9.854, 20.105], [6.825, 6.36, 22.268], [7.925, 2.803, 18.513], [7.941, 4.611, 21.989], [1.792, 8.247, 18.356], [3.011, 6.36, 23.794], [2.609, 2.87, 18.213], [6.828, 9.862, 22.267], [1.294, 3.0, 19.893], [10.057, 8.257, 13.975], [0.054, 1.114, 19.682], [2.009, 2.43, 16.368], [4.158, 8.105, 23.358], [1.573, 6.355, 22.271], [8.262, 9.861, 23.795], [10.358, 4.66, 19.672], [0.2, 6.362, 23.742], [6.825, 2.862, 22.274], [10.36, 6.769, 16.516], [0.798, 10.133, 15.921], [4.028, 6.367, 20.069], [9.301, 2.876, 20.015], [1.314, 9.84, 20.182], [3.997, 2.796, 19.901], [3.434, 9.779, 16.809], [9.628, 8.766, 17.892], [8.261, 2.86, 23.802], [5.449, 6.359, 23.735], [0.201, 2.857, 23.745], [2.69, 4.607, 21.986], [6.894, 4.45, 15.558], [1.775, 0.92, 18.473], [9.336, 3.278, 14.923], [6.514, 4.461, 18.311], [4.488, 0.748, 16.042], [2.61, 9.846, 18.384], [3.444, 0.927, 14.419], [4.534, 5.958, 16.241], [2.426, 6.103, 16.332], [4.328, 1.758, 17.735], [6.87, 6.053, 16.34], [5.603, 0.036, 11.717], [8.278, 9.746, 15.926], [10.034, 8.655, 15.917], [5.725, 7.972, 12.248], [7.407, 9.62, 13.394], [4.787, 6.396, 12.712], [9.826, 1.322, 12.516], [6.982, 8.134, 18.274], [9.27, 9.907, 20.028], [4.459, 7.258, 17.781], [9.023, 4.561, 18.144], [6.24, 0.704, 15.271], [0.712, 10.462, 13.054]]}, "run_times": ["melt and quench of 2 cells with the learned potential PET-MAD, 64 runs (168 atoms): 3,478 to 8,667 s each on 4 vCPUs (AMD EPYC).", "r²SCAN relaxation, 128 runs (168 atoms): 98 to 833 s each on 16 vCPUs (AMD EPYC, Intel Xeon).", "HSE06 single point, 4 runs (168 atoms): 520 to 907 s each on 16 vCPUs (AMD EPYC, Intel Xeon)."]}